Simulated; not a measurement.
{"formula": "Rb4NaCu3F12", "space_group": "I4/mmm", "property": "relaxed structure and formation energy", "method": {"name": "r²SCAN", "program": "dft", "known_error": "On oxides and halides in our tests, it missed measured formation enthalpies by 0.07 eV per atom and volumes by 1% on average. Its competing phases and elements may have used any of our builds. Put on one zero, their energies agreed within 0.13 meV per atom in nine of ten, but about one magnetic run in fifty ended in another state."}, "notes": ["A learned potential took the relaxation's first steps, and DFT finished it. No distortion of lower symmetry was looked for, except any that an order of spins or orbitals brings, so the crystal may be unstable against one.", "The hull is built from a list of measured and predicted phases of these elements, in the same method. Most of those were relaxed by a learned potential and then loosely by DFT, which in a few left the potential's cell as it was.", "In our tests the cohesive energies of 22 transition metals missed by 0.4 eV per atom on average, and a compound carries its elements' errors in proportion.", "A label such as Cu1 counts that element's sites, in the structure's order.", "The formation energy is relative to bcc Rb, bcc Na, fcc Cu and F₂ molecules.", "r²SCAN can choose the wrong magnetic order, or give one to a crystal that really has none."], "caution": "Some of these results are doubtful; see the notes after them.", "values": {"formation_energy_eV_per_atom": -2.499, "energy_above_hull_meV_per_atom": 0, "cohesive_energy_eV_per_atom": 3.81, "band_gap_eV": 0.4, "density_g_per_cm3": 4.61, "volume_Å3_per_atom": 14.11, "magnetic_order": "antiferromagnetic", "kind_of_order_is_decided_in_this_method": false, "net_moment_μB_per_formula_unit": 0.0, "dimensions_of_bonding": 3, "is_polar": false, "nearest_neighbours_Å": {"Cu–F": 1.86, "Na–F": 2.19, "Rb–F": 2.91}, "neighbours": {"Rb": "12 F at 2.91 to 2.95 Å [RbF₁₂ cuboctahedron]", "Na": "6 F (2 at 2.19 and 4 at 2.30 Å) [NaF₆ octahedron]", "Cu1": "6 F (2 at 1.88 and 4 at 1.97 Å) [CuF₆ octahedron]", "Cu2": "6 F (2 at 1.86, 2 at 2.04 and 2 at 2.19 Å) [CuF₆ octahedron, uneven bonds]", "F1 and F4": "2 Cu at 1.97 to 2.19 Å (180° apart) and 4 Rb at 2.91 to 2.94 Å", "F2 and F3": "1 Cu at 1.86 to 1.88 Å, 1 Na at 2.19 to 2.30 Å and 4 Rb at 2.92 to 2.95 Å"}, "shortest_distances_of_other_pairs_Å": {"Rb–Na": 3.58, "Rb–Cu": 3.58}, "lowest_mixture_of_other_formulas": [{"formula": "RbCuF3", "space_group": "I4/mcm", "share_of_atoms": 0.5, "formation_energy_eV_per_atom": -2.38, "structure_is_from": "the Materials Project"}, {"formula": "Rb2NaCuF6", "space_group": "Fm-3m", "share_of_atoms": 0.5, "formation_energy_eV_per_atom": -2.599, "structure_is_from": "the Materials Project"}], "energy_above_that_mixture_meV_per_atom": -9}, "structure": {"cell": {"a": 8.325, "c": 8.143}, "sites": [["Rb", "8f", 0.25, 0.25, 0.25], ["Na", "2a", 0, 0, 0], ["Cu", "2b", 0, 0, 0.5], ["Cu", "4c", 0, 0.5, 0], ["F", "4d", 0, 0.5, 0.25], ["F", "4e", 0, 0, 0.2695], ["F", "8i", 0.2766, 0, 0], ["F", "8j", 0.2629, 0.5, 0]], "relaxed_in": "r²SCAN", "before_relaxation": {"source": "a calculated one from the Alexandria database", "space_group": "Im-3m", "cell": {"a": 8.402}, "sites": [["Rb", "8c", 0.25, 0.25, 0.25], ["Na", "2a", 0, 0, 0], ["Cu", "6b", 0, 0.5, 0.5], ["F", "12d", 0.25, 0, 0.5], ["F", "12e", 0.274, 0, 0]]}}, "notes_on_the_results": {"notes": ["The crystal's relaxation began in space group Im-3m with 20 atoms in the primitive cell, and didn't keep that symmetry.", "Through its 6 F, Na shares corners with 6 Cu. Through its 6 F, each Cu shares corners with 2 Na and 4 Cu (Cu–F–Cu 180°). That count leaves out Rb.", "No other structure of this formula was found to lie lower.", "The magnetic order is undecided, since the states that were compared may fill their orbitals differently.", "Against the structure on which the magnetic orders were first compared, the lowest one's relaxation strains the crystal by up to 1.3% and shifts atoms by up to 0.11 Å.", "Whether the band gap is direct is left open, since the calculated cell, of 40 atoms, is nearly 8 copies of a smaller one, whose bands it folds together.", "Without a U, the gap in r²SCAN of a compound with moments on an open d shell can be several times too narrow."]}, "run_times": {"relaxation_and_ground_state": ["The learned potential PET-MAD, first guess at the structure, which DFT may not use (20 atoms): 12 s on 4 vCPUs (AMD EPYC).", "r²SCAN single point, 5 runs: from 11 s (20 atoms, 4×4×4 k-mesh, light settings) to 41 s (40 atoms, 32 k-points, spin-polarised, light settings) on 4 vCPUs (Intel Xeon), summing to 2.0 min.", "r²SCAN single point, 7 runs (spin-polarised): from 13 s (40 atoms, 32 k-points, light settings) to 70 s (40 atoms, 256 k-points) on 16 vCPUs, summing to 3.3 min.", "r²SCAN relaxation, 3 runs (spin-polarised): from 13 s (20 atoms, 6×6×6 k-mesh, 5 steps) to 29 s (20 atoms, 6×6×6 k-mesh, 6 steps) on 16 vCPUs, summing to 66 s.", "r²SCAN single point with band energies, 3 runs (40 atoms, 256 k-points, spin-polarised): from 69 s (bands at 10 k-points) to 2.5 min (bands at 46 k-points) on 16 vCPUs (Intel Xeon), summing to 5.1 min.", "Together these used 2.7 vCPU-hours."]}}